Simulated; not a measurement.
{"formula": "C18H10F12I2N2", "space_group": "P-1", "property": "band gap", "method": {"name": "HSE06, without phonons or spin–orbit coupling, but for the values that name the coupling", "program": "dft", "known_error": ""}, "notes": ["The change that spin–orbit coupling makes to the gap is from HSE06 made self-consistent with it.", "Coordinates of k are in the reciprocal axes of the conventional cell."], "structure": {"cell": {"a": 5.016, "b": 8.585, "c": 11.926, "alpha": 90.11, "beta": 96.96, "gamma": 90.35}, "sites": [["C", "2i", 0.0006, 0.1931, 0.2019], ["C", "2i", 0.0642, 0.2536, 0.9835], ["C", "2i", 0.1239, 0.6705, 0.9605], ["C", "2i", 0.19, 0.1093, 0.1523], ["C", "2i", 0.2274, 0.1395, 0.0398], ["C", "2i", 0.3628, 0.6734, 0.3573], ["C", "2i", 0.4122, 0.9271, 0.481], ["C", "2i", 0.4212, 0.0591, 0.9796], ["C", "2i", 0.449, 0.1949, 0.5901], ["H", "2i", -0.0271, 0.1746, 0.2897], ["H", "2i", 0.0835, 0.2825, 0.8965], ["H", "2i", 0.2542, 0.583, 0.0035], ["H", "2i", 0.3086, 0.0234, 0.2018], ["H", "2i", 0.4335, 0.1012, 0.8945], ["N", "2i", 0.1551, 0.6987, 0.8529], ["I", "2i", 0.4254, 0.4963, 0.7368], ["F", "2i", 0.1657, 0.7406, 0.2859], ["F", "2i", 0.1859, 0.978, 0.4196], ["F", "2i", 0.2479, 0.6022, 0.4397], ["F", "2i", 0.2452, 0.2586, 0.5224], ["F", "2i", 0.3471, 0.8537, 0.5736], ["F", "2i", 0.3492, 0.12, 0.676]], "relaxed_in": "r²SCAN+rVV10", "starting_structure": "a measured one from the Crystallography Open Database"}, "values": {"band_gap_eV": 3.52, "gap_type": "direct", "valence_top_at": "zone-boundary point k = (−0.5, 0.5, 0.5)", "conduction_bottom_at": "zone-boundary point k = (−0.5, 0.5, 0.5)", "least_direct_gap_eV": 3.52, "band_gap_with_spin_orbit_eV": 3.52, "least_direct_gap_with_spin_orbit_eV": 3.52}, "ground_state": {"method": "r²SCAN+rVV10", "program": "dft", "energy_above_hull_meV_per_atom": 317, "band_gap_eV": 2.84, "band_gap_with_spin_orbit_eV": 2.83, "magnetic_order": "none"}, "notes_on_the_results": {"notes": ["The valence bands are as high at the zone-boundary point k = (0.5, 0, −0.5), to within 0.01 eV.", "The remaining notes are on the crystal's structure and ground state.", "Its volume ends 9% smaller than in the measured structure from which it began. The calculation leaves out thermal and zero-point expansion."]}, "run_times": {"this_property": ["HSE06 single point with band energies (44 atoms, 20 k-points, bands at 8 k-points): 46 s on 32 vCPUs (Intel Xeon).", "HSE06 single point with band energies (44 atoms, 8 k-points, bands at 1 k-point): 13 s on 16 vCPUs (AMD EPYC).", "HSE06+SOC single point with band energies (44 atoms, 8 k-points, bands at 1 k-point): 4.6 min on 32 vCPUs (Intel Xeon).", "Together these used 2.9 vCPU-hours."]}}